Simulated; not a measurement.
{"material": "amorphous SiO₂/largely crystalline HfO₂ with an oxide layer of 75% Tb and 25% Pr", "family": "dipole layers between amorphous silica and largely crystalline hafnia", "design": {"dopant": "Pr", "codopant": "Tb", "share": 75}, "added_cations_1e14_per_cm2": {"Pr": 1.81, "Tb": 5.44}, "method": "Learned potentials made this structure. NEP89 quenched the two films, and PET-MAD relaxed them, and then, with every mass set to 25 u, melted the middle of the stack at 5000 K, held it at 3200 K for 4.5 ps, cooled it to 1400 K in 9 ps and then to 100 K, and relaxed it. r²SCAN in our DFT code at 500 eV (PAW, Γ point, dipole correction) then relaxed it for up to 12 steps, towards 0.12 eV/Å. Atoms tagged 0 stayed where the potentials put them, and those tagged 2 moved as one body. The undoped stacks' and crystalline oxides' values were calculated beforehand in our DFT code, with the same PAW files. A threshold shift is the vacuum step of a blank, which is the same stack with a layer of HfO₂, less this stack's. The learned potential is poor for open 4f shells, so it melted La in place of Pr, and only the DFT relaxation tells the two apart. There Pr is trivalent, with its 4f electrons held in the core, so their levels are left out of the gap. The learned potential is poor for open 4f shells, so it melted Y in place of Tb, and only the DFT relaxation tells the two apart. There Tb is trivalent, with its 4f electrons held in the core, so their levels are left out of the gap.", "check_against_measurements": "This method missed its check: for six elements, differences between mean shifts were 0.32 V off, where 0.25 was allowed and predicting no change gives 0.44. That supports a large change's direction, and not its size. The other quantities are unchecked. No measured shift was compared for Pr. No measured shift was compared for Tb.", "limits": "There is no silicon channel, gate metal or fixed charge, and the layer was put at the interface by hand. The potentials have no explicit long-range electrostatics. PET-MAD's energies favour large dipoles more than r²SCAN's do, so it probably exaggerates differences between layers. The slab's free faces can set its gap. The melt's height is fixed by an assumed volume for each oxide, which the added thickness mostly repeats.", "note": "This is one small glass. Its step scatters from glass to glass by 0.6 to 1.2 V, depending on the layer, so only the mean of many is a prediction. A state's shares are as our DFT code divides it among the atoms, and another division would give other shares.", "caution": "Some of these results are doubtful; see the notes after them.", "zero_of_the_shifts": "The blank only adds HfO₂ to HfO₂, which should shift nothing, yet its vacuum step lies 0.26 ± 0.05 V from that of the stack with no layer, for an unknown cause. So the zero of these shifts is unsure by about that much, and those from the blank were mostly more negative than the measured ones.", "threshold_shift_of_all_cells_V": {"mean": -0.464, "standard_error": 0.074, "cells": 128, "mean_from_the_stack_with_no_layer": -0.199}, "r2SCAN": {"vacuum_step_hafnia_less_silica_eV": -0.955, "slab_gap_eV": 3.982, "highest_filled_state_shares": {"O": 0.96, "Si": 0.0, "Hf": 0.03, "Tb": 0.0, "Pr": 0.0}, "lowest_empty_state_shares": {"O": 0.48, "Si": 0.02, "Hf": 0.06, "Tb": 0.35, "Pr": 0.09}, "threshold_shift_V": -0.638, "largest_force_left_eV_per_angstrom": 0.07, "dopants": {"Pr": {"effective_coordination_number": 5.12, "oxygen_bond_angstrom": 2.42, "share_of_its_oxygens_on_Si": 0.42, "share_of_its_oxygens_on_Hf": 0.75}, "Tb": {"effective_coordination_number": 4.95, "oxygen_bond_angstrom": 2.264, "share_of_its_oxygens_on_Si": 0.33, "share_of_its_oxygens_on_Hf": 0.67}}, "Si_O_Si_bridges": 42, "oxygens_on_one_Si": 12, "O_O_bonds": 0}, "structure_from_the_learned_potentials": {"cell_angstrom": [10.5, 10.5, 29.0], "elements": "O O O Si O O Si O O Si Si Si O O Si Si O Si O Si O Si Si Si O O Si O Si O O O Si Si O O Si O O Si O O Si O O O O O O O O O O Si O Si Si O O Si O O O O O O O O Si O O O O O O O Hf Hf Hf Hf Hf Hf O Hf O Hf O O O O Hf O Hf O O O Hf O O Hf O O O O O O Hf Hf O O O O Hf Hf O O O O O O O O O O Hf O O O O O Hf Hf Hf Hf O Hf O Hf O O O O O Hf O O O O O Tb Tb O Pr O O Tb O Tb O Pr O Tb Tb O", "tags": "10010000100000111011110111110010001010000100001011110011000110000111010121122221211111121222112222112211111121212121211121222121221122221212122111111111111111111111", "positions_angstrom": [[3.92, 9.824, 15.822], [1.394, 6.51, 7.319], [8.62, 4.161, 5.062], [0.429, 6.652, 10.999], [8.257, 10.079, 8.602], [5.277, 7.773, 5.534], [3.845, 8.242, 6.102], [9.301, 0.424, 6.5], [5.153, 8.544, 9.871], [4.896, 7.31, 8.812], [1.675, 0.043, 8.688], [8.517, 4.153, 8.19], [9.757, 8.275, 7.233], [2.667, 0.768, 7.651], [8.376, 10.166, 10.234], [6.833, 2.307, 11.066], [5.721, 2.693, 12.145], [6.628, 7.547, 6.388], [4.279, 6.14, 9.765], [5.421, 9.499, 16.35], [4.047, 1.987, 9.803], [7.409, 7.942, 12.066], [4.367, 3.67, 6.105], [4.809, 8.896, 11.41], [9.804, 0.024, 10.818], [9.961, 5.485, 11.684], [9.362, 4.107, 10.936], [0.318, 7.943, 11.952], [2.022, 5.938, 5.937], [6.277, 7.185, 7.955], [7.96, 8.676, 10.74], [3.202, 4.806, 5.97], [3.911, 0.792, 6.64], [8.727, 9.536, 7.151], [6.445, 2.739, 9.513], [3.847, 7.892, 7.706], [10.125, 8.455, 13.348], [3.892, 2.138, 5.682], [4.679, 3.568, 7.694], [0.535, 7.675, 8.04], [0.061, 2.708, 6.231], [8.05, 3.358, 11.667], [7.195, 4.681, 5.732], [7.486, 8.92, 6.32], [1.434, 8.998, 8.284], [0.747, 5.16, 5.22], [10.463, 9.981, 13.747], [3.81, 9.864, 5.859], [0.078, 7.059, 9.481], [7.335, 0.775, 10.898], [6.016, 8.727, 12.474], [2.594, 1.844, 12.13], [7.202, 4.192, 7.27], [10.064, 4.243, 5.882], [7.038, 6.416, 11.812], [3.526, 6.222, 11.235], [5.148, 2.332, 8.623], [7.341, 6.294, 5.671], [0.371, 0.977, 8.486], [3.365, 1.07, 10.936], [2.126, 0.228, 10.234], [2.702, 7.331, 5.347], [9.688, 4.899, 7.333], [8.979, 2.593, 8.307], [5.714, 4.137, 5.254], [1.929, 6.012, 11.05], [4.058, 5.163, 12.332], [8.595, 4.773, 9.655], [9.943, 1.676, 7.355], [3.705, 7.748, 11.879], [5.21, 1.019, 7.636], [6.036, 8.139, 15.658], [9.966, 0.75, 23.938], [4.849, 1.286, 18.343], [6.679, 1.929, 19.896], [1.217, 3.143, 21.922], [2.97, 4.56, 22.403], [1.217, 1.898, 23.51], [8.223, 7.142, 23.513], [10.412, 5.222, 14.465], [6.469, 4.561, 22.403], [8.544, 2.715, 19.758], [0.135, 4.564, 16.31], [8.15, 8.243, 19.816], [1.575, 3.005, 17.725], [4.686, 2.782, 19.761], [4.141, 3.908, 18.103], [8.228, 8.392, 21.93], [10.405, 1.831, 19.63], [1.219, 5.671, 22.123], [9.97, 9.806, 22.416], [1.221, 8.392, 21.93], [1.382, 3.387, 19.749], [6.391, 7.195, 19.614], [9.973, 8.439, 23.892], [2.968, 8.44, 23.886], [8.218, 1.895, 23.508], [2.967, 3.193, 23.878], [3.801, 6.161, 16.841], [7.242, 6.434, 15.698], [9.968, 3.191, 23.883], [4.718, 0.422, 22.119], [1.046, 8.707, 18.346], [3.736, 6.92, 19.475], [6.526, 9.715, 20.266], [9.645, 6.948, 19.544], [4.759, 8.575, 19.806], [2.497, 4.615, 16.746], [4.72, 5.675, 22.115], [2.571, 1.654, 19.685], [6.466, 3.192, 23.874], [3.049, 4.255, 20.392], [2.967, 9.809, 22.412], [6.747, 0.392, 18.411], [2.973, 5.998, 23.931], [5.981, 4.426, 20.04], [8.221, 0.418, 22.124], [10.004, 4.307, 20.274], [8.444, 1.394, 18.063], [6.652, 5.598, 17.292], [2.968, 0.752, 23.934], [8.786, 3.841, 18.1], [1.216, 0.42, 22.125], [4.716, 3.148, 21.92], [6.468, 9.809, 22.411], [8.371, 5.192, 14.431], [6.47, 5.998, 23.93], [5.249, 9.175, 17.972], [8.224, 3.143, 21.922], [8.221, 5.671, 22.119], [1.102, 0.066, 19.432], [5.187, 5.653, 18.613], [4.717, 1.898, 23.504], [4.722, 7.144, 23.509], [9.969, 5.996, 23.935], [9.97, 4.558, 22.408], [9.983, 9.689, 20.333], [1.22, 7.143, 23.514], [9.079, 6.818, 16.726], [6.471, 8.44, 23.883], [2.862, 9.471, 20.23], [4.72, 8.397, 21.927], [6.466, 0.752, 23.932], [9.787, 5.536, 18.13], [8.187, 9.227, 18.119], [3.125, 2.988, 15.556], [0.136, 7.392, 14.502], [10.491, 3.016, 10.85], [4.309, 10.411, 11.551], [10.116, 2.353, 17.013], [0.366, 1.287, 12.078], [6.467, 0.216, 16.371], [3.896, 7.155, 14.798], [2.15, 5.413, 14.783], [0.53, 3.468, 13.66], [3.158, 1.312, 17.003], [5.672, 5.74, 14.59], [6.456, 4.711, 12.874], [0.912, 0.524, 17.346], [10.069, 8.977, 16.678], [1.29, 5.441, 18.506], [2.741, 3.617, 13.503], [1.557, 7.301, 19.872], [8.483, 8.166, 13.292]]}, "structure_after_r2SCAN": {"cell_angstrom": [10.5, 10.5, 29.0], "elements": "O O O Si O O Si O O Si Si Si O O Si Si O Si O Si O Si Si Si O O Si O Si O O O Si Si O O Si O O Si O O Si O O O O O O O O O O Si O Si Si O O Si O O O O O O O O Si O O O O O O O Hf Hf Hf Hf Hf Hf O Hf O Hf O O O O Hf O Hf O O O Hf O O Hf O O O O O O Hf Hf O O O O Hf Hf O O O O O O O O O O Hf O O O O O Hf Hf Hf Hf O Hf O Hf O O O O O Hf O O O O O Tb Tb O Pr O O Tb O Tb O Pr O Tb Tb O", "tags": "10010000100000111011110111110010001010000100001011110011000110000111010121122221211111121222112222112211111121212121211121222121221122221212122111111111111111111111", "positions_angstrom": [[4.003, 9.508, 15.458], [1.394, 6.51, 7.319], [8.62, 4.161, 5.062], [0.451, 6.641, 10.968], [8.257, 10.079, 8.602], [5.277, 7.773, 5.534], [3.845, 8.242, 6.102], [9.301, 0.424, 6.5], [5.157, 8.538, 9.863], [4.896, 7.31, 8.812], [1.675, 0.043, 8.688], [8.517, 4.153, 8.19], [9.757, 8.275, 7.233], [2.667, 0.768, 7.651], [8.388, 10.138, 10.224], [6.874, 2.233, 11.01], [5.768, 2.636, 12.08], [6.628, 7.547, 6.388], [4.266, 6.128, 9.721], [5.502, 9.322, 16.041], [4.054, 1.976, 9.803], [7.443, 7.9, 11.996], [4.367, 3.67, 6.105], [4.845, 8.878, 11.408], [9.784, 0.062, 10.838], [9.995, 5.465, 11.667], [9.42, 4.083, 10.875], [0.354, 7.979, 11.856], [2.022, 5.938, 5.937], [6.277, 7.185, 7.955], [8.019, 8.629, 10.685], [3.202, 4.806, 5.97], [3.911, 0.792, 6.64], [8.727, 9.536, 7.151], [6.472, 2.712, 9.478], [3.847, 7.892, 7.706], [10.155, 8.414, 13.267], [3.892, 2.138, 5.682], [4.679, 3.568, 7.694], [0.535, 7.675, 8.04], [0.061, 2.708, 6.231], [8.168, 3.214, 11.584], [7.195, 4.681, 5.732], [7.486, 8.92, 6.32], [1.434, 8.998, 8.284], [0.747, 5.16, 5.22], [10.446, 9.906, 13.808], [3.81, 9.864, 5.859], [0.083, 7.013, 9.453], [7.279, 0.684, 10.854], [6.076, 8.708, 12.433], [2.589, 1.772, 12.085], [7.202, 4.192, 7.27], [10.064, 4.243, 5.882], [7.041, 6.397, 11.697], [3.549, 6.214, 11.194], [5.148, 2.332, 8.623], [7.341, 6.294, 5.671], [0.371, 0.977, 8.486], [3.384, 1.014, 10.908], [2.161, 0.167, 10.213], [2.702, 7.331, 5.347], [9.688, 4.899, 7.333], [8.979, 2.593, 8.307], [5.714, 4.137, 5.254], [1.95, 6.004, 11.055], [4.13, 5.145, 12.237], [8.588, 4.778, 9.653], [9.943, 1.676, 7.355], [3.748, 7.72, 11.877], [5.21, 1.019, 7.636], [6.172, 7.971, 15.407], [10.075, 0.483, 23.622], [4.97, 1.081, 18.048], [6.813, 1.689, 19.575], [1.326, 2.876, 21.606], [3.078, 4.293, 22.087], [1.326, 1.631, 23.193], [8.331, 6.875, 23.197], [10.454, 5.145, 14.29], [6.578, 4.294, 22.086], [8.674, 2.451, 19.437], [0.215, 4.393, 16.076], [8.248, 8.017, 19.5], [1.629, 2.804, 17.419], [4.811, 2.549, 19.457], [4.229, 3.671, 17.804], [8.337, 8.125, 21.614], [10.522, 1.571, 19.367], [1.327, 5.404, 21.806], [10.078, 9.54, 22.1], [1.329, 8.125, 21.613], [1.475, 3.137, 19.445], [6.476, 6.986, 19.304], [10.081, 8.172, 23.576], [3.077, 8.174, 23.57], [8.327, 1.628, 23.192], [3.075, 2.926, 23.562], [3.883, 5.987, 16.653], [7.325, 6.279, 15.519], [10.076, 2.924, 23.567], [4.826, 0.155, 21.803], [1.183, 8.494, 18.022], [3.839, 6.7, 19.214], [6.634, 9.49, 19.949], [9.733, 6.718, 19.261], [4.856, 8.36, 19.494], [2.565, 4.479, 16.524], [4.829, 5.408, 21.798], [2.679, 1.406, 19.275], [6.574, 2.925, 23.557], [3.157, 3.983, 20.077], [3.075, 9.542, 22.096], [6.856, 0.177, 18.093], [3.082, 5.731, 23.615], [6.094, 4.18, 19.749], [8.329, 0.152, 21.807], [10.094, 4.062, 19.946], [8.589, 1.126, 17.736], [6.773, 5.384, 17.085], [3.076, 0.485, 23.618], [8.879, 3.581, 17.778], [1.325, 0.153, 21.808], [4.824, 2.881, 21.603], [6.576, 9.542, 22.095], [8.425, 5.066, 14.201], [6.578, 5.731, 23.614], [5.314, 9.002, 17.66], [8.333, 2.876, 21.605], [8.329, 5.404, 21.803], [1.206, -0.179, 19.114], [5.27, 5.429, 18.36], [4.825, 1.631, 23.187], [4.83, 6.878, 23.193], [10.078, 5.73, 23.619], [10.078, 4.291, 22.091], [10.089, 9.42, 20.008], [1.329, 6.876, 23.198], [9.195, 6.594, 16.462], [6.58, 8.173, 23.567], [2.964, 9.246, 19.926], [4.828, 8.13, 21.611], [6.574, 0.485, 23.616], [9.864, 5.29, 17.869], [8.236, 8.979, 17.787], [3.189, 2.88, 15.314], [0.207, 7.308, 14.35], [10.613, 3.074, 10.703], [4.334, 10.385, 11.553], [10.198, 2.134, 16.616], [0.358, 1.392, 12.072], [6.506, 0.067, 16.051], [3.977, 7.053, 14.628], [2.18, 5.351, 14.592], [0.544, 3.342, 13.517], [3.222, 1.191, 16.778], [5.728, 5.577, 14.47], [6.537, 4.64, 12.756], [0.999, 0.329, 17.045], [10.152, 8.821, 16.387], [1.382, 5.212, 18.25], [2.837, 3.587, 13.327], [1.644, 7.086, 19.573], [8.528, 8.088, 13.213]]}, "notes_on_the_results": {"known_limit": "Where our DFT code holds a lanthanide's 4f shell in the core, it uses pslibrary's PAW files with an added f projector. That projector was set by agreement with VASP, so a repeat in VASP isn't wholly independent. "}, "run_times": ["melt and quench of 2 cells with the learned potential PET-MAD, 64 runs (164 atoms): 2,642 to 5,636 s each on 4 vCPUs (AMD EPYC, Intel Xeon).", "r²SCAN relaxation in our DFT code, 128 runs (164 atoms): 145 to 1,518 s each on 16 vCPUs (AMD EPYC, Intel Xeon).", "HSE06 single point in our DFT code, 4 runs (164 atoms): 459 to 726 s each on 16 vCPUs (AMD EPYC)."]}